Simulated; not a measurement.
{"formula": "LuB2", "space_group": "P6/mmm", "property": "relaxed structure and ground state", "method": {"name": "r²SCAN", "program": "ABINIT 10.8.3", "in_general": "The crystal is relaxed with density functional theory in ABINIT, a plane-wave PAW code, using r²SCAN, a meta-GGA functional, with spin. DFT starts from a learned potential's guess (PET-MAD or PET-OMat) where that lies near the starting structure, and from the starting structure too where the guess goes far. A few collinear magnetic orders are tried wherever a moment survives, and the relaxation keeps the starting symmetry unless such an order lowers it. All this is at 0 K, for perfectly ordered crystals, without zero-point energy, spin–orbit coupling, a Hubbard U or long-range dispersion forces. ABINIT's PAW files are the JTH set, which was made with PBE."}, "structure": {"cell": {"a": 3.236, "c": 3.699}, "sites": [["Lu", "1a", 0, 0, 0], ["B", "2d", "1/3", "2/3", 0.5]], "relaxed_in": "r²SCAN", "starting_structure": "a measured one from the Crystallography Open Database", "before_relaxation": {"space_group": "P6/mmm", "cell": {"a": 3.244, "c": 3.706}, "sites": [["Lu", "1a", 0, 0, 0], ["B", "2d", "1/3", "2/3", 0.5]]}}, "values": {"volume_Å3_per_atom": 11.18, "density_g_per_cm3": 9.73, "formation_energy_eV_per_atom": -0.75, "band_gap_eV": 0.0, "magnetic_order": "none"}, "measured": ["Measured at an unlisted temperature: a = 3.244 Å and c = 3.706 Å (High Temperatures-High Pressures 22, 453, 1990; COD 1510749). The relaxed volume is 0.7% smaller."], "notes_on_the_results": {"notes": ["Relaxed LuB₂: space group P6/mmm, 3 atoms in the primitive cell, 11.18 Å³ per atom, 9.73 g/cm³", "Neighbours: Lu has 12 B at 2.63 Å and 6 Lu at 3.24 Å. B has 3 B at 1.87 Å and 6 Lu at 2.63 Å.", "Formation energy: −0.750 eV per atom, from hcp Lu (space group P6_3/mmc) and α-rhombohedral B (space group R-3m).", "Magnetism: no moments. No lower state came from starting with parallel spins.", "Band gap (r²SCAN): none, so it is a metal. The density of states at the Fermi level, averaged over about 0.1 eV, is 0.26 per eV per atom."]}, "run_times": {"this_calculation": ["ABINIT, r²SCAN single point, 3 runs (3 atoms, light settings): from 51 s (900 k-points) to 1.9 min (900 k-points, spin-polarised) on 16 vCPUs (AMD EPYC), summing to 4.1 min.", "The learned potential PET-OMat, finite-difference Hessian to precondition DFT's relaxation, 2 runs (3 atoms): 9 to 11 s each on 4 vCPUs (AMD EPYC).", "ABINIT, r²SCAN relaxation, 2 runs (3 atoms): 79 s (648 k-points, 3 steps) and 2.1 min (4,335 k-points, 2 steps) on 16 vCPUs (AMD EPYC).", "ABINIT, r²SCAN single point with band energies (3 atoms, 1,584 k-points, bands at 248 k-points): 66 s on 16 vCPUs (AMD EPYC).", "Together these used 2.3 vCPU-hours."]}}